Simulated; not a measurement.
{"formula": "C19H13ClO2", "space_group": "P2_1", "property": "effective masses", "method": {"name": "r²SCAN+rVV10 without spin–orbit coupling or phonons, as the bare bands' conductivity masses, averaged over each edge's carriers at 300 K", "program": "The DFT code and BoltzTraP2 26.3.1"}, "notes": ["A carrier's mass is the harmonic mean over directions.", "The distance to the next band is the least at one k-point, among the states within 0.1 eV of the edge.", "A density-of-states mass gives the effective density of states at 300 K, and can lie under the conductivity mass where a band isn't parabolic.", "Values are capped at 50 mₑ. A heavier mass is only rough, and the interpolation's noise can make it far too light.", "Coordinates of k are in the reciprocal axes of the conventional cell.", "The remaining notes are on the crystal's structure and ground state.", "In a crystal of molecules, the gap in r²SCAN+rVV10 was typically 35 to 45% narrower than by G₀W₀ in our tests."], "values": {"electron_mass_mₑ": 16, "electron_masses_by_direction_mₑ": {"along b": 7.0, "at 15° from c": 27, "at 15° from the normal to the bc plane": "over 50"}, "electron_density_of_states_mass_mₑ": 11, "effective_density_of_conduction_states_at_300_K_per_cm3": 8.6e+20, "conduction_bottom_at": "zone-boundary point k = (0.5, 0, 0)", "distance_to_the_next_conduction_band_eV": 0.0, "hole_mass_mₑ": 5.8, "hole_masses_by_direction_mₑ": {"along b": 3.2, "at 2° from a": 5.3, "at 2° from the normal to the ab plane": "over 50"}, "hole_density_of_states_mass_mₑ": 8.1, "effective_density_of_valence_states_at_300_K_per_cm3": 5.8e+20, "valence_top_at": "zone-boundary point k = (0.5, 0.5, 0)", "distance_to_the_next_valence_band_eV": 0.0}, "structure": {"cell": {"a": 5.92, "b": 8.123, "c": 14.251, "beta": 98.15}, "sites": [["C", "2a", 0.0164, 0.0049, 0.1429], ["C", "2a", 0.0564, 0.3656, 0.6828], ["C", "2a", 0.0772, 0.6929, 0.4521], ["C", "2a", 0.0514, 0.0959, 0.0561], ["C", "2a", 0.0859, 0.2957, 0.5946], ["C", "2a", 0.1461, 0.8286, 0.2775], ["C", "2a", 0.1853, 0.54, 0.8175], ["C", "2a", 0.1774, 0.8992, 0.1896], ["C", "2a", 0.2207, 0.4715, 0.7332], ["C", "2a", 0.2297, 0.964, 0.7449], ["C", "2a", 0.218, 0.0922, 0.9018], ["C", "2a", 0.2491, 0.0558, 1.0047], ["C", "2a", 0.2771, 0.6565, 0.413], ["C", "2a", 0.3107, 0.7229, 0.3274], ["C", "2a", 0.3213, 0.3636, 0.2021], ["C", "2a", 0.34, 0.8774, 0.6807], ["C", "2a", 0.3406, 1, 0.8355], ["C", "2a", 0.4333, 0.4505, 0.1388], ["C", "2a", 0.4368, 0.3274, 0.2915], ["H", "2a", 0.052, 0.6378, 0.5192], ["H", "2a", 0.0556, 0.0047, 0.7236], ["H", "2a", 0.0528, 0.1432, 0.8729], ["H", "2a", 0.1457, 0.3259, 0.1829], ["H", "2a", 0.2403, 0.3234, 0.5646], ["H", "2a", 0.254, 0.8504, 0.6101], ["H", "2a", 0.3078, 0.6244, 0.8554], ["H", "2a", 0.3318, 0.8686, 0.1605], ["H", "2a", 0.3678, 0.9585, 0.0298], ["H", "2a", 0.3745, 0.4993, 0.7028], ["H", "2a", 0.3441, 0.4806, 0.0692], ["H", "2a", 0.404, 0.5751, 0.4506], ["H", "2a", 0.4636, 0.6943, 0.2968], ["O", "2a", 0.0756, 0.7091, 0.9732], ["O", "2a", 0.3501, 0.1982, 0.9679], ["Cl", "2a", 0.2948, 0.2192, 0.3709]], "relaxed_in": "r²SCAN+rVV10", "starting_structure": "a measured one from the Crystallography Open Database"}, "ground_state": {"method": "r²SCAN+rVV10", "program": "dft", "energy_above_hull_meV_per_atom": 237, "magnetic_order": "none"}, "notes_on_the_results": {"notes": ["Electrons, whose edge lies at the zone-boundary point k = (0.5, 0, 0): 6.98 mₑ along b, 27.3 at 15° from c and 73 at 15° from the normal to the bc plane, with a harmonic mean of 15.5. Their density-of-states mass, with all bands and valleys, is 10.5 mₑ. At the edge's own wavevector, the next band lies 0.19 eV higher. Among the states within 0.1 eV of the edge, that vertical distance falls to zero.", "Holes, whose edge lies at the zone-boundary point k = (0.5, 0.5, 0): 3.18 mₑ along b, 5.28 at 2° from a and 92 at 2° from the normal to the ab plane, with a harmonic mean of 5.83. Their density-of-states mass, with all bands and valleys, is 8.08 mₑ. Two bands meet at the edge, to within 5 meV.", "The remaining notes are on the crystal's structure and ground state.", "Its volume ends 8% smaller than in the measured structure from which it began. The calculation leaves out thermal and zero-point expansion."], "on_the_method": {"known_error": "We have no test on crystals of molecules or on bands as narrow as its electrons' and holes', whose masses depend strongly on the functional, and whose real carriers often hop as small polarons."}}, "run_times": {"this_property": ["r²SCAN+rVV10 single point with band energies, 6 runs (70 atoms, 16 k-points): from 8 s (bands at 2 k-points) to 2.7 min (bands at 320 k-points) on 16 vCPUs, summing to 8.9 min.", "BoltzTraP2, band interpolation and Boltzmann transport (70 atoms, 7 bands, 255 irreducible k-points): 3 s on 4 vCPUs (AMD EPYC).", "Together these used 2.4 vCPU-hours."]}}